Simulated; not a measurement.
{"step": "SiN(C(CH3)(NCH(CH3)2))(CH(CH3)2)* → iPr-amd* + Si*", "abbreviations": {"iPr-amd": "N,N'-diisopropylacetamidinate, C8H17N2"}, "face": "CoSi₂(110)", "about": "Part of a network of reactions for the thermal atomic layer deposition of CoSi2 on itself. The slab was cut from the crystal at rev-vdW-DF2's lattice (a = 5.349 Å), and is 7.6 Å thick, with its lowest 60% of atoms held and Co and Si outermost. In rev-vdW-DF2 its surface energy is 16% above that of the lowest face that was tried, (111), at chemical potentials midway between those of the film's equilibria with its two neighbouring solids. In rev-vdW-DF2's tests of this slab with Cl, CO and an adatom, a finer k-mesh than the energies' moved an energy of adsorption by up to 0.03 eV (1.8%), a wider cell (where the site was the same) by 0.02 eV (1.3%), and more held layers by 0.03 eV (1.8%), where the percentages are of those energies' mean size.", "method": "Plane-wave PAW DFT in our DFT code. rev-vdW-DF2 made the structures and vibrations, from starts that learned potentials proposed, and r²SCAN+rVV10, optB88-vdW and RPBE are single points on those structures. optB88-vdW is close kin to rev-vdW-DF2, so their agreement shows little, and RPBE has no dispersion, so it binds large fragments too weakly. A star marks what is adsorbed. Each fragment is alone in its cell on a clean face, where a film that grows is crowded and rough. Energies are electronic, with no zero-point energy unless they say so. The slab is Co40Si80, with its lowest 72 atoms held, in a cell of 1.62 nm² by 27.5 Å, with a dipole correction. Its k-mesh is 2×2 shifted for structures and 2×2 shifted for energies, which are extrapolated from a Gaussian smearing of 0.2 eV. Each energy had a search for lower electronic states. rev-vdW-DF2's also tested for a magnet, and the other methods have spin only where it found one. Wavenumbers are with the slab held still, so by the reduced mass the stretch of a bond to one of its atoms is too low, by up to about half where that atom is much the lighter. Reactants and products are each at their lowest found, and apart, from runs that aren't among those timed here. Atoms count as bonded within 1.22 times the sum of their covalent radii plus 0.1 Å, and hollows of different stacking aren't told apart.", "search": "The learned potential PET-MAD began 18 scans and 40 guesses with the bonds half made, and refined the lowest, which it also tried at 24 other places. Another learned potential climbed from 32 copies of the lowest tops. DFT tried 3 of the lowest paths, and a lower one may exist. Moves between sites and conformers are taken to be faster than the step. One calculator jumped between all these structures, which is the likely cause of any warning on its trajectory's energy.", "known_errors": ["Against 15 barriers of small molecules on Ru, Rh, Ir and NiAl, derived from measurements (three are those of functionals that match molecular beams, one of them RPBE), the mean absolute error was 0.41 eV (46% of the mean size) in rev-vdW-DF2, 0.50 (55%) in r²SCAN+rVV10, 0.35 (39%) in optB88-vdW and 0.16 (18%) in RPBE. On average rev-vdW-DF2 put the 7 from the gas 0.56 eV (77%) too low, the 5 splittings on the surface 0.29 eV (31%) too low and the 3 recombinations 0.28 eV (22%) too high. In rev-vdW-DF2, 29 differences between them of over 0.2 eV (0.87 on average) were 58% off, and 86% had the right sign. So rev-vdW-DF2 missed our pass mark (0.2 eV and 25%, with differences under 50% off and 85% right in sign). RPBE met it. Trends between faces are barely tested. No measured case had a halogen, a precursor or a large ligand, or was on Mo or a silicide.", "A random 162 steps were searched again on PET-MAD alone, about three times as hard and from another seed. In rev-vdW-DF2 its top was over 0.1 eV lower (about 14% of a typical barrier) in 24, and that much higher in 11. Only 10 of the lower ones were converged saddles that lead to the products, and those were at most 0.5 eV lower.", "As a test of the program alone, VASP made r²SCAN+rVV10 single points on the same structures for 1099 steps of smaller fragments without spin. Its barriers differed from our DFT code's by a mean 0.004 eV (0.6% of their mean size), and by at most 0.03."], "outcome": "The top is a saddle that was converged on DFT's forces, with a negative curvature along its mode. DFT relaxations from its two sides gave the structures before and after it. Those could stop at 0.05 eV/Å, so either may be a shelf and no true minimum.", "top_above_the_reactants_eV": {"rev-vdW-DF2": 0.93, "r²SCAN+rVV10": 1.1, "optB88-vdW": 0.93, "RPBE": 1.03, "range": "0.17 eV, 17% of their mean size (0.17 eV without RPBE)"}, "reaction_energy_eV": {"rev-vdW-DF2": 0.33, "r²SCAN+rVV10": 0.32, "optB88-vdW": 0.23, "RPBE": 0.54, "range": "0.31 eV, 87% of their mean size (0.10 eV without RPBE)", "signs": "agree"}, "rates": {"about": "By transition-state theory, at kT/h over the highest in free energy of the top and the two sides, with no tunnelling, diffusion or count of equivalent paths. Where two fragments meet, a constant is per site, and is to be multiplied by both coverages. The adsorbate's atoms vibrate harmonically on a rigid slab, with imaginary modes and those under 50 cm⁻¹ raised to that, which understates the entropy of what is loosely bound.", "°C": [200, 300, 400], "forward": {"rev-vdW-DF2_zero_point_change_to_the_top_eV": -0.05, "rev-vdW-DF2_prefactor_over_the_top_at_300_°C_per_s": "4.9e+12", "log10_rate_constant_per_s": {"rev-vdW-DF2": [3.3, 5.0, 6.2], "r²SCAN+rVV10": [1.5, 3.5, 4.9], "optB88-vdW": [3.3, 5.0, 6.2], "RPBE": [2.3, 4.1, 5.4], "range": [1.8, 1.5, 1.3], "range_without_RPBE": [1.8, 1.5, 1.3]}}, "backward": {"rev-vdW-DF2_zero_point_change_to_the_top_eV": -0.05, "rev-vdW-DF2_prefactor_over_the_top_at_300_°C_per_s": "5.0e+12", "log10_rate_constant_per_s": {"rev-vdW-DF2": [6.8, 7.8, 8.6], "r²SCAN+rVV10": [4.8, 6.2, 7.2], "optB88-vdW": [5.7, 6.9, 7.8], "RPBE": [8.0, 8.8, 9.4], "range": [3.2, 2.6, 2.2], "range_without_RPBE": [2.0, 1.6, 1.4]}}}, "in_rev-vdW-DF2": {"apart": {"SiN(C(CH3)(NCH(CH3)2))(CH(CH3)2)*": "N to 1 Co; Si to 2 Co and 4 Si", "iPr-amd*": "N to 1 Co; N to 1 Si", "Si*": "Si to 2 Co and 2 Si"}, "along_the_path": {"before": {"eV_against_the_top_on_the_structures_mesh": -0.5, "parting_N17–Si18_Å": 1.84, "bonded": "N to 1 Si; Si to 3 Co and 4 Si"}, "top": {"eV_against_the_top_on_the_structures_mesh": 0.0, "parting_N17–Si18_Å": 2.31, "bonded": "N to 1 Si (×2); Si to 3 Co and 6 Si"}, "after": {"eV_against_the_top_on_the_structures_mesh": -0.1, "parting_N17–Si18_Å": 2.99, "bonded": "N to 1 Si (×2); Si to 3 Co and 6 Si"}}, "at_the_top": {"bonds_to_the_slab_Å": {"N6–Si(s)": [1.89], "N17–Si(s)": [2.09], "Si18–Co(s)": [2.34, 2.39, 2.47], "Si18–Si(s)": [2.61, 2.61, 2.63, 2.78, 2.91, 2.92]}, "own_bonds_Å": {"C1–C5": 1.5, "C5–N6": 1.33, "N6–C7": 1.5, "C7–C9": 1.53, "C7–C13": 1.53, "C5–N17": 1.36, "N17–Si18": 2.31, "N17–C19": 1.5, "C19–C21": 1.53, "C19–C25": 1.53}, "bader_charge_e": -0.4, "bader_charges_e": {"C1": 0.02, "C5": 0.99, "N6": -1.37, "C7": 0.29, "C9": 0.02, "C13": 0.02, "N17": -1.29, "Si18": 0.4, "C19": 0.28, "C21": 0.01, "C25": 0.02}, "work_function_eV": {"clean": 5.1, "with_it": 3.73}, "d_band_centre_of_the_bonded_atoms_when_clean_eV": -1.25, "largest_move_of_a_slab_atom_Å": 0.75, "wavenumbers_cm-1": "83i 42 47 73 84 112 116 134 152 164 178 191 205 211 218 226 247 264 292 312 330 392 411 420 440 484 567 583 690 744 798 870 899 907 911 938 940 988 1002 1030 1099 1107 1121 1125 1151 1163 1272 1287 1298 1336 1346 1353 1356 1370 1374 1391 1416 1423 1423 1430 1439 1442 1445 1451 1457 1462 1486 2714 2750 2940 2941 2943 2947 2960 2999 3003 3005 3009 3011 3018 3021 3030 3086 3126", "structure_Å": "C1 0.00 0.00 4.38; H2 0.94 0.42 4.77; H3 -0.09 -1.02 4.75; H4 -0.83 0.59 4.77; C5 0.05 0.04 2.88; N6 0.59 -0.96 2.19; C7 1.00 -2.25 2.83; H8 1.30 -2.86 1.95; C9 -0.14 -3.05 3.48; H10 0.08 -4.13 3.35; H11 -0.24 -2.88 4.56; H12 -1.10 -2.85 2.99; C13 2.26 -2.14 3.68; H14 2.64 -3.15 3.89; H15 3.05 -1.59 3.14; H16 2.09 -1.64 4.65; N17 -0.38 1.13 2.19; Si18 1.08 1.87 0.57; C19 -0.88 2.36 2.90; H20 -1.04 3.06 2.05; C21 -2.27 2.21 3.54; H22 -2.25 1.78 4.55; H23 -2.72 3.21 3.62; H24 -2.93 1.60 2.91; C25 0.15 3.06 3.79; H26 1.13 3.11 3.28; H27 -0.19 4.09 3.96; H28 0.29 2.58 4.76; Si(s) 1.07 -0.89 0.37; Si(s) -1.37 0.99 0.35; Co(s) 0.17 0.49 -1.27; Si(s) 2.29 1.29 -2.02; Si(s) 0.18 2.79 -2.06; Co(s) 2.91 0.54 -0.01; Co(s) -0.76 3.25 -0.12; Si(s) 1.34 4.41 0.04; Si(s) 3.43 2.91 0.01"}}, "notes": ["Whatever has over nine atoms other than H is in a wider cell than the rest. Each energy is taken against its own cell's clean slab."], "run_times": ["a search for a fragment's poses with the learned potential PET-MAD (148 atoms): 1,560 s on 16 vCPUs (Intel Xeon).", "a search for a step's saddles with the learned potential PET-MAD (148 atoms): 3,972 s on 16 vCPUs (Intel Xeon).", "rev-vdW-DF2 search for a saddle and its ends in our DFT code, with the learned potential PET-MAD choosing the steps, 2 runs (148 atoms): 1,362 to 2,551 s each on 16 vCPUs (AMD EPYC, Intel Xeon).", "rev-vdW-DF2 relaxation of a slab in our DFT code (120 atoms): 55 s on 16 vCPUs (AMD EPYC).", "rev-vdW-DF2 single point on a slab in our DFT code, with a search for lower electronic states, 3 runs (120 to 148 atoms): 70 to 830 s each on 16 vCPUs (AMD EPYC, Intel Xeon).", "r²SCAN+rVV10 single point on a slab in our DFT code, with a search for lower electronic states, 2 runs (120 to 148 atoms): 239 to 274 s each on 16 vCPUs (AMD EPYC).", "optB88-vdW single point on a slab in our DFT code, with a search for lower electronic states, 2 runs (120 to 148 atoms): 33 to 300 s each on 16 vCPUs (AMD EPYC, Intel Xeon).", "RPBE single point on a slab in our DFT code, with a search for lower electronic states, 2 runs (120 to 148 atoms): 49 to 84 s each on 16 vCPUs (AMD EPYC, Intel Xeon).", "searches for saddles and their ends with a learned potential, and not DFT (148 atoms): 39 s on one shared H100.", "rev-vdW-DF2 force constants of an adsorbate by finite differences in our DFT code, 5 runs (148 atoms): 855 to 2,173 s each on 16 vCPUs (AMD EPYC, Intel Xeon)."]}